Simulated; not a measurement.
{"film": "amorphous Ga–Zn oxide (Ga:Zn = 1:5)", "defect": "one N in place of an O", "series": "N atoms in place of O in amorphous Ga–Zn oxide (Ga:Zn = 1:5), from site to site", "method": "Plane-wave PAW DFT in our DFT code, at the one k-point (¼, ¼, ¼) and at the film's own fixed lattice. r²SCAN found the structures, with the middle of a smooth cutoff at 330 eV in the searches and then at 540 eV. HSE06, DD-PBE0 and HISS are single points at those structures, at 510 eV. DD-PBE0 has 1/ε∞ = 0.288 of exact exchange, by the film's calculated ε∞, and HISS is a double range-separated hybrid. An even number of electrons was relaxed without spin, and then tested for a lower magnetic state in r²SCAN, but not in the hybrids. \"HSE06, relaxed\" is no single point, but has each structure converged again in HSE06. At each charge DFT relaxed starting structures about the site. Where a first round of those gave a form of the wanted sort, with an even number of electrons, a learned potential proposed more. The lowest form of that sort was taken, which needn't be the lowest in the cell. Where hops were searched, it then settled, step by step, into any lower minimum that it reaches with its charge kept, either over less than 0.2 eV or, if that minimum is no hop away, by a way no higher than its lowest hop. The film wasn't annealed about it. At −1 it's the ion N³⁻ at the chosen O's site, or within 2.5 Å of it. At 0 that N has one hole, and at +1 it's bonded to a neighbouring O, wherever the two then lie. A lone N with two holes, or one that is bonded to several O, wasn't searched. A single hole counts as trapped if two atoms have at least 0.45 of its spin in r²SCAN, by Hirshfeld's moments. r²SCAN tends to spread a hole, and to distort the film too little about it. It may find none where a hybrid would, and the hybrids' single points may bind one too weakly. That, or a missed form, would make the correlation energy U too low. A formation energy has the Fermi level at the same method's conduction edge, counts N from ½N₂ and O from ½O₂ at rest, and has Kumagai and Oba's correction for a charge's images. A level (q/q′) is the Fermi level at which those charges' lowest forms tie. Unless they say otherwise, levels are counted from the same method's conduction edge in the perfect cell, with its atoms at rest, so a positive one is in the band. The valence edge is that cell's highest filled level, and a level under it means that the holes would rather be in the band. Two charges' forms may lie at different places, and what is calculated from both then includes the energy of that move. The edges are from a 2×2×2 mesh through Γ. Electrons that spread over more than a quarter of the atoms are the band's, and give no value. Atoms' charges and spins, lengths and harmonic wavenumbers are r²SCAN's, the last with all but the defect's own atoms held. A free energy adds the ideal gases, those atoms' modes and an O₂'s spin states, less the chosen O's three modes for each O of the film that those atoms include or replace, and no other change in the film's vibrations or edges. To see whether the glass itself had relaxed, each of r²SCAN's forms was undone and relaxed, which can miss a gain. A form one hop away wasn't, and may include one. It's the end of a hop that was recorded, and others may end lower. In, Ga and Zn count as bonded to O, F or N within 2.65, 2.35 and 2.5 Å, and to Cl within 0.35 more. Two anions are bonded within 2.1 Å, or 2.3 with Cl. A metal's count of O leaves out an added O₂. Its bond to O is broken or made if it passes that length by 0.15 Å on both sides. Coordinates are in Å from the middle of the defect's anions, or from the O that has most of a lone hole, as are a form's distances to the chosen site and to other forms. The film's change leaves out any atom that is added or taken out, with its bonds.", "film's_making": "The film is modelled by 7 cubic, periodic and stoichiometric cells of 150 atoms, with no surface and no hydrogen of their own. A learned potential cooled each from a melt, at 30 K/ps from 1,900 to 700 K, at no pressure. Most compositions were cooled more slowly, but those like this one then tend to crystallise. 1 more of this film's cells was dropped for beginning to crystallise. r²SCAN relaxed the cells to zero pressure, though a cube keeps a shear stress of about 1 GPa, and aged them: it put a vacancy (neutral, and +2) or a proton at each O, or a hydride beside each metal atom, relaxed, undid that and relaxed again, and kept any form that was over 0.04 eV lower with no O–O or metal–metal bond. A wider search can still find lower ones. A sputtered or ALD film isn't made so, and its structure may differ.", "known_errors": "At 30 sites of ten such defects in three compositions, r²SCAN's search was repeated with up to twice the starts and other random shakes. Of their 55 forms, 51 kept their energy within 0.05 eV. The other four differed by 0.3 to 0.5 eV (20 to 35% of r²SCAN's mean gap), two each way, so a search can miss a lower form. In cells four times as large, relaxed again in r²SCAN at the lower cutoff and with no new search, 55 formation energies moved by 0.13 eV, and 39 levels by 0.12 (root mean squares; both about 9% of that gap). Those of charged added O, of two holes and of two trapped electrons moved by up to 0.5. At the same structures, 16 r²SCAN levels differed in VASP by 0.04 eV, and 47 formation energies by 0.08 (root mean squares; 3 and 6% of that gap). From each method's conduction edge, 27 two-electron levels of added O, and of N, F or Cl in an O's place, lay on average 0.60 eV higher in r²SCAN than in the RPA with G₀W₀'s edge, and 0.42 higher in HSE06 (20 and 14% of G₀W₀'s gap). DD-PBE0's and HISS's differed from the RPA's by 2 and 4% of it (root mean squares).", "lab_check": "No energy or level of this defect in an amorphous film was compared with a measurement, so those and their trends with composition are unchecked. In crystals, the enthalpies of making Zn₃N₂, GaN and InN from their metals' oxides and N₂, with O₂ given off, were compared with measured ones, at 298 K and with r²SCAN's harmonic modes. HSE06's were 8% too low (0.39 eV for each N; a root mean square), which misses our bar of 0.2 eV, DD-PBE0's 8%, r²SCAN's 6% and HISS's 3%. HSE06's changes between metals were off by 22% of the measured changes, within our bar of 50%. In crystalline ZnO, the (0/−1) level's depth under the conduction edge was compared with a measured optical threshold. HSE06's was 45% too shallow (0.95 eV), which misses our bar of 0.3 eV, r²SCAN's 72%, DD-PBE0's 30% and HISS's 27%, though a threshold can overstate a level's depth. There HSE06 puts most of the neutral form's hole on N, as is observed. The level's change between oxides is unchecked. HSE06's gap of amorphous InGaZnO₄ is 21% under measured ones, and DD-PBE0's and HISS's are 8 to 9% over.", "cell": {"atoms": "Ga12 Zn60 O78", "side_Å": 12.41, "film's_density_g/cm³": 5.27}, "site": "cell 3, site 84 (Ga2Zn), an O that was chosen at random, apart from its cell's others", "that_O_in_the_perfect_film": {"its_metals_(and_how_many_O_each_has)": "Ga at 1.82 Å (4 O), Ga at 1.84 Å (4 O), Zn at 1.98 Å (4 O)", "Bader_charge_e": -1.34, "electron's_potential_energy_over_the_mean_at_O_eV": -0.28, "atoms_within_3.5_Å_of_it_xyz": "O 0.00 0.00 0.00; Ga 0.38 -0.55 -1.69; Ga -1.57 -0.25 0.93; Zn 1.41 1.14 0.79; O -0.99 -1.55 2.13; O 0.88 1.02 -2.54; O 0.68 0.83 2.69; O 1.69 -1.84 -1.52; Zn 2.16 -1.92 0.45; O -1.17 -0.91 -2.60; O 2.98 -0.08 0.45; O -2.98 -0.47 -0.26; O -2.19 1.29 1.73; O 1.34 2.98 0.17; Zn 0.63 2.87 -1.65; Ga 0.50 -1.02 3.22"}, "cell's_gap_eV": {"r²SCAN": 1.32, "HSE06": 2.51, "DD-PBE0": 3.58, "HISS": 3.39, "HSE06, relaxed": 2.53}, "calculated_static_permittivity_in_the_correction": 11.1, "charges": [{"charge": "+1", "starting_structures": "33, of which 1 shared their charge with a band, or had no bond to hold it", "it_is": "N bonded to an O", "bonds": ["O–N at 1.514 Å"], "its_anions": [{"atom": "O", "its_metals_(and_how_many_O_each_has)": "Ga at 1.95 Å (5 O), Zn at 2.03 Å (4 O), Zn at 2.34 Å (3 O)", "Bader_charge_e": -0.9}, {"atom": "N", "its_metals_(and_how_many_O_each_has)": "Ga at 1.93 Å (3 O), Ga at 1.94 Å (3 O), Zn at 2.05 Å (3 O)", "Bader_charge_e": -0.95}], "from_the_chosen_site_Å": 1.05, "film's_change": {"furthest_move": "O by 2.12 Å", "move_over_0.5_Å": "6 O and 5 Zn", "bonds_broken": "6 Zn–O", "bonds_made": "1 Ga–O and 5 Zn–O"}, "atoms_within_3.5_Å_xyz": "O 0.40 -0.38 0.52; N -0.40 0.38 -0.52; Zn 1.24 1.60 -0.42; Ga -2.19 0.21 0.20; Ga -0.16 -0.17 -2.36; Zn 1.75 -1.54 -0.46; Ga -0.20 -0.99 2.27; O -1.92 -1.22 1.33; O 2.68 0.27 -0.41; O 1.20 -1.44 -2.36; O -2.56 1.68 1.21; O 1.73 -0.94 2.68; Zn 3.12 -0.01 1.54", "its_own_atoms'_wavenumbers_cm⁻¹": [824, 700, 547, 449, 350, 194], "formation_energy_eV": {"r²SCAN": 6.79, "HSE06": 7.09, "DD-PBE0": 7.62, "HISS": 7.83, "HSE06, relaxed": 7.08}, "of_which_the_images'_correction_in_r²SCAN_eV": 0.15, "to_add_for_a_free_energy_eV": {"against": "1 bar of N₂ and 0.2 bar of O₂"}}, {"charge": "0", "starting_structures": "8, of which 1 shared their charge with a band, or had no bond to hold it", "its_anions": [{"atom": "N", "its_metals_(and_how_many_O_each_has)": "Ga at 1.87 Å (3 O), Ga at 1.89 Å (3 O), Zn at 1.95 Å (3 O)", "Bader_charge_e": -1.2, "spin": 0.76}], "atoms_with_at_least_0.1_of_the_hole's_spin": [{"atom": "N", "its_metals_(and_how_many_O_each_has)": "Ga at 1.87 Å (3 O), Ga at 1.89 Å (3 O), Zn at 1.95 Å (3 O)", "Bader_charge_e": -1.2, "spin": 0.76, "is_the_defect's_own_atom": true}], "from_the_chosen_site_Å": 0.07, "film's_change": {"furthest_move": "Zn by 0.07 Å"}, "atoms_within_3.5_Å_xyz": "N 0.00 0.00 0.00; Ga 0.41 -0.63 -1.72; Ga -1.61 -0.29 0.94; Zn 1.41 1.09 0.79; O -0.97 -1.59 2.13; O 0.88 0.97 -2.56; O 0.71 0.80 2.72; O 1.73 -1.90 -1.53; Zn 2.25 -1.98 0.43; O -1.16 -0.96 -2.63; O 3.02 -0.14 0.46; O -3.01 -0.52 -0.26; O -2.21 1.25 1.75; O 1.38 2.94 0.17; Zn 0.66 2.81 -1.65; Ga 0.52 -1.05 3.23", "formation_energy_eV": {"r²SCAN": 4.62, "HSE06": 4.74, "DD-PBE0": 4.75, "HISS": 4.81, "HSE06, relaxed": 4.73}}, {"charge": "−1", "starting_structures": "22", "it_is": "a nitride ion", "its_anions": [{"atom": "N", "its_metals_(and_how_many_O_each_has)": "Ga at 1.84 Å (3 O), Ga at 1.85 Å (3 O), Zn at 1.96 Å (3 O), Zn at 2.08 Å (4 O)", "Bader_charge_e": -1.61}], "from_the_chosen_site_Å": 0.41, "film's_change": {"furthest_move": "Zn by 0.47 Å"}, "atoms_within_3.5_Å_xyz": "N 0.00 0.00 0.00; Ga 0.18 -0.19 -1.82; Ga -1.67 0.03 0.79; Zn 1.14 1.47 0.61; Zn 1.50 -1.40 0.33; O 1.52 -1.49 -1.80; O -1.28 -1.18 2.18; O 2.81 0.28 0.34; O 0.44 1.23 2.62; O 0.68 1.40 -2.68; O -1.37 -0.48 -2.81; O -3.14 -0.15 -0.40; Ga 0.25 -0.59 3.16; O -2.39 1.58 1.56; O 1.88 -1.19 2.57", "its_own_atoms'_wavenumbers_cm⁻¹": [810, 620, 414], "highest_filled_Kohn–Sham_level,_where_it's_over_the_valence_edge_and_lies_at_the_defect,_from_the_conduction_edge_eV": {"HSE06": -2.15, "DD-PBE0": -3.19, "HISS": -2.95, "HSE06, relaxed": -2.17}, "formation_energy_eV": {"r²SCAN": 3.77, "HSE06": 3.48, "DD-PBE0": 3.06, "HISS": 3.31, "HSE06, relaxed": 3.46}, "of_which_the_images'_correction_in_r²SCAN_eV": 0.15, "to_add_for_a_free_energy_eV": {"against": "1 bar of N₂ and 0.2 bar of O₂", "100 °C": -0.04}}], "between_the_charges'_forms_in_r²SCAN_Å": {"+1 and 0": 1.1, "+1 and −1": 0.8, "0 and −1": 0.5}, "levels_from_the_conduction_edge_eV": {"(+1/−1)": {"r²SCAN": -1.51, "HSE06": -1.81, "DD-PBE0": -2.28, "HISS": -2.26, "HSE06, relaxed": -1.81}, "(+1/0)": {"r²SCAN": -2.17, "HSE06": -2.36, "DD-PBE0": -2.88, "HISS": -3.02, "HSE06, relaxed": -2.35}, "(0/−1)": {"r²SCAN": -0.85, "HSE06": -1.26, "DD-PBE0": -1.69, "HISS": -1.5, "HSE06, relaxed": -1.27}}, "those_levels_over_the_valence_edge_eV": {"(+1/−1)": {"r²SCAN": -0.19, "HSE06": 0.7, "DD-PBE0": 1.3, "HISS": 1.13, "HSE06, relaxed": 0.72}, "(+1/0)": {"r²SCAN": -0.84, "HSE06": 0.15, "DD-PBE0": 0.71, "HISS": 0.36, "HSE06, relaxed": 0.18}, "(0/−1)": {"r²SCAN": 0.47, "HSE06": 1.25, "DD-PBE0": 1.89, "HISS": 1.89, "HSE06, relaxed": 1.25}}, "correlation_energy_U,_the_second_electron's_level_less_the_first's_eV": {"r²SCAN": 1.31, "HSE06": 1.1, "DD-PBE0": 1.19, "HISS": 1.53, "HSE06, relaxed": 1.07}, "stablest_of_these_charges_at_the_conduction_edge,_before_any_hop": {"r²SCAN": "−1", "HSE06": "−1", "DD-PBE0": "−1", "HISS": "−1", "HSE06, relaxed": "−1"}, "those_methods_agree_on_it": true, "formation_energy_of_this_site's_bare_vacancy,_before_any_settling_elsewhere,_by_charge_eV": {"+2": {"r²SCAN": 3.82, "HSE06": 4.17, "DD-PBE0": 5.14, "HISS": 5.16, "HSE06, relaxed": 4.18}, "0": {"r²SCAN": 4.05, "HSE06": 3.88, "DD-PBE0": 3.98, "HISS": 4.35, "HSE06, relaxed": 3.88}}, "energy_of_filling_it_from_½N₂,_with_electrons_at_the_conduction_edge_eV": {"from charge 0 to −1": {"r²SCAN": -0.28, "HSE06": -0.41, "DD-PBE0": -0.92, "HISS": -1.05, "HSE06, relaxed": -0.42}, "from charge +2 to −1": {"r²SCAN": -0.05, "HSE06": -0.69, "DD-PBE0": -2.08, "HISS": -1.85, "HSE06, relaxed": -0.72}}, "notes": ["In r²SCAN the level (+1/−1) is under the valence edge, so that charge's holes would rather be in the band.", "In r²SCAN the level (+1/0) is under the valence edge, so that charge's holes would rather be in the band."], "note_on_the_runs": "A run of rough relaxations has up to four, with the time of all and the steps of the longest.", "run_times": ["rough r²SCAN relaxations of a search, in our DFT code, 33 runs (150 atoms): 62 to 1,304 s each on 4 vCPUs (AMD EPYC, Intel Xeon).", "relaxations with a learned potential, and not DFT, 2 runs (150 atoms): 4 to 5 s each on one shared H100.", "r²SCAN relaxation and single point, in our DFT code, 5 runs (150 atoms): 177 to 637 s each on 8 vCPUs (AMD EPYC, Intel Xeon).", "single points in HSE06, DD-PBE0, HISS, with the search for lower states, in our DFT code, 4 runs (150 atoms): 38 to 91 s each on one H100.", "HSE06 relaxation and single point, in our DFT code, 4 runs (150 atoms): 21 to 37 s each on one H100.", "r²SCAN force constants by finite differences, in our DFT code, 3 runs (150 atoms): 196 to 290 s each on 8 vCPUs (AMD EPYC, Intel Xeon).", "the molecule N₂ in each method, with its modes, in our DFT code (2 atoms): 271 s on 8 vCPUs (AMD EPYC 9755).", "the molecule O₂ in each method, in our DFT code (2 atoms): 270 s on 8 vCPUs (AMD EPYC).", "single points in r²SCAN, HSE06, DD-PBE0, HISS, with the search for lower states, in our DFT code (150 atoms): 154 s on one H100.", "single points in HSE06, with the search for lower states, in our DFT code (150 atoms): 33 s on one H100."]}